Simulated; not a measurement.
{"film": "amorphous In–Ga–Zn oxide (In:Ga:Zn = 1:1:2)", "defect": "an oxygen vacancy", "method": "Plane-wave PAW DFT in VASP 6.6.1, with the potentials In_d, Ga_d_GW, Zn, O and H, at 450 eV, in a periodic amorphous cell of about 72 metal atoms, made self-consistent at the one k-point (¼, ¼, ¼). Each run begins with a rough one in PBEsol, which in a charged cell gives a BRMIX warning, as it starts from neutral atoms. Every run is a single point at a structure that r²SCAN relaxed in our DFT code, in a cell that a learned potential had quenched. A defect's structure is a minimum from a search about one site. It needn't be the lowest there, nor its charge the stable one. The cell has one defect for about 100 O, and a uniform background cancels any charge. Its O are matched to the perfect film's by the least movement, which also names any vacant site, and a distance from the defect is from the nearest of that site and its H. r²SCAN and LAK are meta-GGAs, and HSE06 is a screened hybrid. A hyperfine coupling, as ESR or ENDOR sees it, is between the cell's one unpaired electron and a nucleus, with the atoms at rest, scalar relativity and no spin–orbit coupling. It has an isotropic (Fermi contact) part and a dipolar one, and its principal values include both. The core's polarisation is included for O, and left out for the metals. The nuclear g-factors are 5.586 for ¹H, −0.758 for ¹⁷O, 1.231 for ¹¹⁵In, 1.344 for ⁶⁹Ga and 0.350 for ⁶⁷Zn, from PySCF's table. An atom's spin is that within its own sphere, so the atoms' spins add up to less than one, and H's small sphere holds only about 37% of a neutral H atom's. The spread is the share of the atoms over which the spin lies, by the participation ratio of their spins' sizes. The pattern's standard deviation is that in field of all the ESR lines together, resolved splittings included, from the couplings of all the cell's In, Ga and H, taken as those isotopes, over all directions, at a g of 2 and in a much greater field. It isn't one line's width, and where one nucleus gives most of it, ESR may see separate lines. In, Ga and Zn count as bonded to O within 2.65, 2.35 and 2.5 Å, and to H within 2.45, 2.2 and 2.25, and H to O within 1.3.", "film's_making": "The film is modelled by 8 cubic, periodic and stoichiometric cells of 162 atoms, with no surface and no hydrogen of their own. A learned potential cooled each from a melt, at 30 K/ps from 1,900 to 700 K, at no pressure. Most compositions were cooled more slowly, but those like this one then tend to crystallise. r²SCAN relaxed the cells to zero pressure, though a cube keeps a shear stress of about 1 GPa, and aged them: it put a vacancy (neutral, and +2) or a proton at each O, or a hydride beside each metal atom, relaxed, undid that and relaxed again, and kept any form that was over 0.04 eV lower with no O–O or metal–metal bond. A wider search can still find lower ones. A sputtered or ALD film isn't made so, and its structure may differ.", "known_errors": "Such a form is almost never the stable one, and many sites have none. Of about 2,100, 99% lay over the mean of the two neighbouring charges in HSE06, and a neutral H atom by 1.7 to 3.2 eV. In eight small radicals in r²SCAN, each element's largest principal values were on average within 3% of those of PySCF with all electrons. In another, whose spin lies in a p orbital of O, r²SCAN's isotropic part there was 50% too large, and HSE06's 4%. At a Zn with spin in its d shell, the core's term that is left out can exceed the isotropic coupling. In six defects' cells in r²SCAN, four k-points moved the largest isotropic coupling by at most 3%, though in three the gap closed, so a larger cell, which wasn't tried, might not hold the electron so. LAK's and HSE06's values are at r²SCAN's structure, and would differ at their own. No second code has repeated a film.", "lab_check": "Against the largest principal values at ten nuclei, of interstitial Zn in ZnSe, H in CaF₂, muonium in MgO and the radicals ZnH, GaO and InO, HSE06's median miss was 5%, with eight within 30%, which passes our bars of 15% and three quarters. r²SCAN's was 5%, and LAK's 6%. But the only Ga and In among them, in GaO and InO, were 46 and 68% too small in HSE06, 30 and 44% in r²SCAN, and 10 and 12% in LAK. We found no measured coupling of a vacancy, or in a film.", "series": "Hyperfine couplings: oxygen vacancies in amorphous In–Ga–Zn oxide (In:Ga:Zn = 1:1:2)", "cell": {"name": "cell 2, site 115", "atoms_with_no_defect": "In18 Ga18 Zn36 O90", "side_Å": 12.79, "film's_density_g/cm³": 5.67}, "charge": "+1", "metals_about_the_vacant_site_in_the_perfect_film": "InGaZn2", "atoms_within_4_Å_of_the_defect_or_described_below,_by_their_numbers_in_this_cell,_xyz_in_Å": "the vacant site: 0.00 0.00 0.00; Zn 44: 0.64 1.19 1.09; Zn 42: -0.95 1.44 -0.97; In 12: -0.76 -1.33 1.74; O 139: -1.44 -0.09 -2.03; O 111: 0.61 0.16 2.73; Ga 18: 0.09 -0.83 -2.80; O 88: 0.13 -2.84 0.75; O 119: 1.65 0.03 -2.52; O 124: 2.40 -1.93 -0.54; O 112: 1.87 2.63 0.77; O 121: -2.24 -0.01 2.46; O 90: 0.10 2.65 -2.05; O 78: -2.74 1.91 -0.29; O 142: -0.74 2.67 2.04; O 117: 0.19 -2.58 -2.35; Ga 31: 1.17 -3.42 -0.75; Ga 30: 3.16 -1.59 1.06; Zn 54: -3.37 -0.94 -1.87; O 120: -2.66 -2.52 1.59; In 10: 1.43 1.86 -3.49", "about_this_form": ["A wider search in r²SCAN has since found a lower form at this site and charge."], "electrons": "one more than O²⁻, OH⁻, H⁻ and H₂ need", "spin's_spread": {"r²SCAN": 0.06, "LAK": 0.057, "HSE06": 0.051}, "atom_with_the_most_spin_in_its_sphere": {"r²SCAN": "Zn 44", "LAK": "Zn 44", "HSE06": "Zn 44"}, "nuclei,_which_are_any_H_and_the_atoms_with_the_most_spin_or_contact_density": [{"nucleus": "⁶⁷Zn of atom 44", "neighbours": "O at 1.93, 1.94 and 2.23 Å; nearest metal Zn at 2.61 Å", "from_the_defect_Å": 1.74, "in_the_perfect_film": "O at 1.94, 1.97, 2.00 and 2.03 Å; nearest metal Zn at 2.69 Å", "moved_from_there_Å": 0.73, "spin_in_s,_p_and_d": {"r²SCAN": "0.076 0.064 0.005", "LAK": "0.083 0.070 0.000", "HSE06": "0.084 0.066 0.005"}, "isotropic_coupling_MHz": {"r²SCAN": 349, "LAK": 362, "HSE06": 371}, "principal_values_MHz": {"r²SCAN": [337, 341, 371], "LAK": [349, 353, 385], "HSE06": [358, 361, 394]}}, {"nucleus": "⁶⁷Zn of atom 42", "neighbours": "O at 1.92, 1.93 and 1.97 Å; nearest metal Zn at 2.61 Å", "from_the_defect_Å": 1.98, "in_the_perfect_film": "O at 1.93, 1.93, 2.02 and 2.03 Å; nearest metal Ga at 2.71 Å", "moved_from_there_Å": 0.16, "spin_in_s,_p_and_d": {"r²SCAN": "0.029 0.041 0.015", "LAK": "0.030 0.043 0.014", "HSE06": "0.034 0.044 0.013"}, "isotropic_coupling_MHz": {"r²SCAN": 130, "LAK": 125, "HSE06": 145}, "principal_values_MHz": {"r²SCAN": [120, 123, 148], "LAK": [114, 117, 145], "HSE06": [135, 137, 164]}}, {"nucleus": "¹⁷O of atom 111", "neighbours_(and_how_many_O_each_metal_has)": "Zn at 1.94 Å (3 O), Zn at 1.99 Å (3 O), In at 2.25 Å (6 O), In at 2.26 Å (5 O)", "from_the_defect_Å": 2.8, "in_the_perfect_film": "Zn at 1.92 Å (3 O), Zn at 2.00 Å (4 O), In at 2.16 Å (6 O), In at 2.24 Å (6 O)", "moved_from_there_Å": 0.05, "spin_in_s,_p_and_d": {"r²SCAN": "0.006 0.054 0.000", "LAK": "0.006 0.056 0.000", "HSE06": "0.007 0.054 0.000"}, "isotropic_coupling_MHz": {"r²SCAN": -53.8, "LAK": -53.9, "HSE06": -55.4}, "principal_values_MHz": {"r²SCAN": [-43.0, -43.3, -75.1], "LAK": [-43.5, -43.9, -74.5], "HSE06": [-44.3, -44.6, -77.4]}}, {"nucleus": "¹⁷O of atom 112", "neighbours_(and_how_many_O_each_metal_has)": "Ga at 1.91 Å (4 O), Zn at 1.93 Å (3 O), Zn at 2.01 Å (4 O)", "from_the_defect_Å": 3.32, "in_the_perfect_film": "Ga at 1.89 Å (4 O), Zn at 1.97 Å (4 O), Zn at 2.15 Å (4 O), In at 2.49 Å (6 O)", "moved_from_there_Å": 0.21, "spin_in_s,_p_and_d": {"r²SCAN": "0.003 0.041 0.000", "LAK": "0.004 0.043 0.000", "HSE06": "0.004 0.039 0.000"}, "isotropic_coupling_MHz": {"r²SCAN": -30.0, "LAK": -31.9, "HSE06": -30.2}, "principal_values_MHz": {"r²SCAN": [-21.4, -21.7, -46.9], "LAK": [-23.3, -23.8, -48.5], "HSE06": [-22.0, -22.1, -46.4]}}, {"nucleus": "¹¹⁵In of atom 12", "neighbours": "O at 2.01, 2.11, 2.20, 2.25 and 2.26 Å; nearest metal Zn at 2.96 Å", "from_the_defect_Å": 2.32, "in_the_perfect_film": "O at 2.04, 2.13, 2.20, 2.24, 2.27 and 2.30 Å; nearest metal Zn at 3.04 Å", "moved_from_there_Å": 0.13, "spin_in_s,_p_and_d": {"r²SCAN": "0.003 0.008 0.007", "LAK": "0.001 0.007 0.008", "HSE06": "0.004 0.009 0.007"}, "isotropic_coupling_MHz": {"r²SCAN": 92, "LAK": 24, "HSE06": 107}, "principal_values_MHz": {"r²SCAN": [75, 80, 121], "LAK": [6, 12, 55], "HSE06": [88, 93, 139]}}, {"nucleus": "¹¹⁵In of atom 10", "neighbours": "O at 2.08, 2.12, 2.12, 2.14 and 2.57 Å; nearest metal Zn at 3.08 Å", "from_the_defect_Å": 4.21, "in_the_perfect_film": "O at 2.08, 2.13, 2.17, 2.17 and 2.21 Å; nearest metal Zn at 3.13 Å", "moved_from_there_Å": 0.18, "spin_in_s,_p_and_d": {"r²SCAN": "0.003 0.001 0.000", "LAK": "0.002 0.001 0.000", "HSE06": "0.003 0.001 0.000"}, "isotropic_coupling_MHz": {"r²SCAN": 83.9, "LAK": 60.0, "HSE06": 71.5}, "principal_values_MHz": {"r²SCAN": [82.7, 83.0, 85.9], "LAK": [58.9, 59.2, 62.0], "HSE06": [70.4, 70.7, 73.4]}}], "ESR_pattern's_standard_deviation_mT": {"whole": {"r²SCAN": 17.0, "LAK": 10.5, "HSE06": 16.2}, "without_the_nucleus_that_adds_most": {"r²SCAN": 14.0, "LAK": 8.4, "HSE06": 11.7}}, "run_times": ["r²SCAN single point with spin, and hyperfine couplings, in VASP (161 atoms): 1,767 s on 16 vCPUs (Intel Xeon).", "LAK single point with spin, and hyperfine couplings, in VASP (161 atoms): 1,855 s on 16 vCPUs (AMD EPYC).", "HSE06 single point with spin, and hyperfine couplings, in VASP (161 atoms): 3,468 s on 32 vCPUs (Intel Xeon)."]}